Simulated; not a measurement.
{"formula": "Ni3Si", "space_group": "I4/mmm", "property": "Bader charges", "method": {"name": "r²SCAN, with Bader's analysis of the density", "program": "our DFT code", "known_error": "In our tests on over 100 crystals, our DFT code's and VASP's mean charges of an element differed by 0.01 e in the median, and by about 0.3 e at most, in perchlorates, where our DFT code's match a calculation with all the electrons."}, "notes": ["A Bader charge is not an oxidation state: in a salt it's usually smaller, and in an alloy it also counts how the atoms share the space.", "Our own script averages the atoms' charges, and gives any maximum of the density on a bond between two like atoms of a non-metal or metalloid to those atoms.", "Electrons between the atoms, as in an electride, count as an atom's unless the density has a maximum there."], "caution": "The crystal's structure or ground state is in some doubt; see the notes after the results.", "structure": {"cell": {"a": 3.486, "c": 13.766}, "sites": [["Ni", "4c", 0, 0.5, 0], ["Ni", "4d", 0, 0.5, 0.25], ["Ni", "4e", 0, 0, 0.1235], ["Si", "4e", 0, 0, 0.3724]], "relaxed_in": "r²SCAN", "starting_structure": "a calculated one from the Alexandria database"}, "values": {"mean_charges_e": {"Ni": -0.14, "Si": 0.42}, "mean_basin_volumes_Å3": {"Ni": 10.3, "Si": 10.8}}, "ground_state": {"method": "r²SCAN", "program": "our DFT code", "energy_above_hull_meV_per_atom": 50, "magnetic_order": "ferromagnetic", "kind_of_order_is_decided_in_this_method": false}, "notes_on_the_results": {"notes": ["The remaining notes are on the crystal's structure and ground state.", "The crystal lies 50 meV per atom above another structure of this formula, one from the Materials Project in space group Pm-3m.", "The magnetic order is undecided, since the lowest states are too close to rank with confidence. DFT often gives a metal weak moments that the real one lacks, so this one's may not be real."]}, "run_times": {"this_property": ["Our DFT code, r²SCAN single point with Bader charges (8 atoms, 1,125 k-points, spin-polarised): 92 s on 4 vCPUs (AMD EPYC)."]}}